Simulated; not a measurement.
{"material": "amorphous SiO₂/largely crystalline HfO₂ with an oxide layer of P, at 10.9×10¹⁴ cations/cm²", "family": "thinner and thicker dipole layers between amorphous silica and largely crystalline hafnia", "design": {"dopant": "P", "codopant": null, "share": 50, "cations": 12}, "added_cations_1e14_per_cm2": {"P": 10.88}, "method": "Learned potentials made this structure. NEP89 quenched the two films, and PET-MAD relaxed them, and then, with every mass set to 25 u, melted the middle of the stack at 5000 K, held it at 3200 K for 4.5 ps, cooled it to 1400 K in 9 ps and then to 100 K, and relaxed it. r²SCAN at 500 eV (PAW, Γ point, dipole correction) then relaxed it for up to 12 steps, towards 0.12 eV/Å. Atoms tagged 0 stayed where the potentials put them, and those tagged 2 moved as one body. The undoped stacks' and crystalline oxides' values were calculated beforehand in the DFT code, with the same PAW files. A threshold shift is the vacuum step of a blank, which is the same stack with a layer of HfO₂, less this stack's. In trials with P alone, at eight cations a cell, no chain of bonds joined the silica to the hafnia in 3 of 16 cells. The shift of such a cell is that of two separate faces with the oxide between them, and not of a bonded gate stack. The blank's layer has as many cations as this one. What HSE06 adds to the blank is taken from a blank with eight. No cell was tested for whether bonds still join the silica to the hafnia.", "check_against_measurements": "At this dose the method failed its check. With La, Al and Y, mean shifts from the blank were 0.37 V off, where predicting no shift gives 0.29, though the three came out in the measured order. From the stack with no layer, which wasn't the check's zero, they were 0.20 V off. The measured values were interpolated or scaled from other doses, and the other elements and quantities are unchecked at this one. No measured shift was compared for P.", "limits": "There is no silicon channel, gate metal or fixed charge, and the layer was put at the interface by hand. The potentials have no explicit long-range electrostatics. PET-MAD's energies favour large dipoles more than r²SCAN's do, so it probably exaggerates differences between layers. The slab's free faces can set its gap. The melt's height is fixed by an assumed volume for each oxide, which the added thickness mostly repeats.", "note": "This is one small glass. Its step scatters from glass to glass by 0.6 to 1.2 V, depending on the layer, so only the mean of many is a prediction. A state's shares are as the DFT code divides it among the atoms, and another division would give other shares.", "zero_of_the_shifts": "The blank only adds HfO₂ to HfO₂, which should shift nothing, yet its vacuum step lies 0.41 ± 0.05 V from that of the stack with no layer, for an unknown cause. So the zero of these shifts is unsure by about that much, and those from the blank were mostly more negative than the measured ones.", "threshold_shift_of_all_cells_V": {"mean": -1.039, "standard_error": 0.156, "cells": 119, "mean_from_the_stack_with_no_layer": -0.634}, "r2SCAN": {"vacuum_step_hafnia_less_silica_eV": -0.712, "slab_gap_eV": 3.555, "highest_filled_state_shares": {"Si": 0.0, "O": 0.94, "Hf": 0.01, "P": 0.04}, "lowest_empty_state_shares": {"Si": 0.0, "O": 0.39, "Hf": 0.6, "P": 0.0}, "threshold_shift_V": -0.741, "largest_force_left_eV_per_angstrom": 0.037, "dopants": {"P": {"effective_coordination_number": 3.71, "oxygen_bond_angstrom": 1.53, "share_of_its_oxygens_on_Si": 0.18, "share_of_its_oxygens_on_Hf": 0.41}}, "Si_O_Si_bridges": 45, "oxygens_on_one_Si": 7, "O_O_bonds": 0}, "structure_from_the_learned_potentials": {"cell_angstrom": [10.5, 10.5, 32.0], "elements": "Si O O O O Si O Si O O O O O O O O Si O O O O Si Si O Si Si Si Si O O O O O O O O O Si O O O Si Si O O O Si O Si Si Si Si O O Si O O O O O O O Si Si O O Si Si O Si O O O O O O O Hf O O O O O O Hf Hf Hf Hf Hf Hf Hf O O Hf Hf Hf Hf Hf Hf Hf Hf Hf Hf O O O O O Hf O O O Hf O O Hf O O O O O O O O O O O O O Hf O O Hf O O O O O Hf O O O O O P P P P O O O O O O O O O O O O O O O O O O O P P O P P O O P P O O O P O O P O O O", "tags": "000001100110010111111111100010001000000110111110011101001001010011111110221112121112121112222121111112212212211121221112221222122211222211122112111111111111111111111111111111111111111111", "positions_angstrom": [[9.438, 1.567, 7.24], [3.667, 6.087, 7.4], [10.252, 8.343, 5.62], [7.912, 2.169, 7.393], [0.241, 3.894, 8.521], [0.552, 9.95, 12.417], [6.201, 1.592, 13.46], [0.986, 3.529, 7.148], [6.335, 0.138, 7.155], [7.23, 5.562, 11.401], [7.395, 2.232, 11.24], [3.45, 8.221, 8.923], [4.907, 9.695, 5.263], [1.376, 2.103, 10.648], [9.073, 8.654, 8.119], [3.195, 2.745, 12.429], [0.51, 7.131, 11.504], [7.27, 10.318, 12.302], [1.012, 5.931, 10.394], [4.755, 9.576, 13.235], [1.636, 0.613, 12.841], [6.487, 6.826, 10.648], [7.639, 1.397, 12.643], [3.32, 3.782, 17.939], [10.359, 5.088, 9.578], [6.342, 1.71, 7.51], [2.511, 9.424, 8.333], [1.383, 8.343, 5.823], [10.288, 0.153, 11.137], [2.467, 2.821, 7.27], [5.47, 8.047, 7.203], [5.261, 2.635, 6.694], [8.854, 4.346, 13.319], [9.355, 0.16, 6.459], [1.267, 4.969, 6.474], [10.402, 2.577, 6.384], [9.43, 6.233, 8.86], [3.481, 10.419, 5.675], [10.253, 1.352, 8.634], [1.785, 10.324, 9.437], [5.428, 6.53, 9.42], [2.72, 5.62, 6.153], [5.689, 0.236, 12.666], [9.464, 4.359, 10.742], [5.902, 1.962, 9.04], [5.675, 7.557, 11.849], [1.684, 2.121, 12.239], [7.583, 8.795, 5.874], [6.082, 9.27, 6.339], [5.903, 2.084, 10.607], [5.143, 8.008, 13.282], [9.096, 7.714, 9.389], [2.229, 6.995, 5.389], [0.718, 3.124, 13.046], [9.071, 9.065, 6.53], [2.196, 9.582, 5.104], [3.55, 5.214, 11.964], [1.453, 8.596, 7.429], [3.56, 4.339, 5.486], [7.622, 7.799, 10.063], [3.37, 10.364, 7.315], [1.226, 8.52, 12.169], [4.518, 7.212, 8.212], [3.714, 2.834, 6.173], [8.999, 1.759, 13.373], [6.851, 8.177, 16.917], [9.786, 3.112, 13.791], [8.754, 5.221, 11.929], [5.104, 4.046, 13.466], [0.616, 0.851, 9.902], [5.068, 3.498, 10.985], [3.457, 1.497, 5.244], [0.266, 9.814, 24.869], [3.771, 2.041, 25.077], [0.413, 3.658, 21.463], [9.063, 0.708, 23.124], [3.342, 1.154, 18.084], [7.269, 0.568, 26.458], [5.605, 3.434, 23.244], [7.265, 9.814, 24.871], [4.0, 6.032, 20.971], [5.192, 5.94, 23.4], [2.12, 3.346, 23.308], [5.517, 6.975, 26.889], [6.899, 5.18, 22.956], [3.769, 0.567, 26.457], [9.199, 2.316, 21.632], [7.292, 10.12, 22.674], [2.148, 7.282, 21.42], [2.018, 8.406, 25.354], [9.018, 3.159, 25.373], [9.016, 4.533, 26.843], [2.019, 1.718, 26.893], [8.783, 7.429, 21.27], [5.518, 8.405, 25.353], [0.241, 10.17, 22.744], [1.974, 2.255, 21.523], [5.69, 2.395, 21.422], [6.745, 8.928, 18.813], [3.757, 4.669, 22.83], [3.903, 9.91, 22.707], [7.267, 5.825, 26.468], [3.767, 5.825, 26.467], [5.617, 8.903, 23.298], [9.017, 6.974, 26.889], [5.516, 9.779, 26.82], [8.75, 6.044, 22.811], [2.015, 4.533, 26.842], [5.519, 3.157, 25.374], [6.836, 4.141, 21.143], [0.171, 10.083, 18.462], [0.249, 1.116, 21.289], [0.267, 5.824, 26.467], [6.841, 4.427, 18.577], [3.766, 4.565, 24.888], [0.268, 0.568, 26.457], [5.344, 0.768, 22.589], [1.53, 8.212, 19.524], [0.231, 6.666, 21.415], [0.267, 4.566, 24.887], [5.517, 4.533, 26.842], [7.268, 4.567, 24.887], [1.993, 8.604, 22.918], [0.268, 2.043, 25.078], [9.02, 9.778, 26.822], [2.016, 6.974, 26.887], [7.429, 1.32, 21.381], [3.768, 7.288, 25.072], [0.267, 7.288, 25.07], [9.018, 8.404, 25.354], [8.738, 3.299, 19.91], [9.013, 3.522, 23.23], [2.02, 3.157, 25.373], [9.019, 1.717, 26.895], [7.267, 7.288, 25.071], [7.27, 2.043, 25.079], [3.794, 3.223, 21.354], [4.174, 8.338, 21.27], [0.102, 5.037, 22.803], [5.521, 1.717, 26.896], [2.019, 9.78, 26.822], [2.092, 5.854, 22.815], [8.934, 8.678, 23.06], [3.763, 9.813, 24.869], [9.505, 0.182, 17.56], [9.941, 8.977, 15.045], [4.282, 0.7, 19.26], [4.254, 3.829, 12.23], [6.192, 7.756, 14.511], [10.087, 2.93, 15.39], [10.299, 4.184, 17.602], [10.284, 9.195, 20.923], [1.746, 2.425, 19.453], [1.471, 6.252, 12.832], [5.066, 0.851, 11.268], [8.181, 10.326, 18.131], [3.734, 7.204, 13.535], [3.864, 2.826, 15.332], [9.64, 1.713, 17.537], [2.937, 4.991, 14.409], [5.528, 7.395, 19.38], [3.462, 0.418, 20.541], [5.299, 1.792, 19.523], [6.435, 6.85, 21.554], [9.584, 6.586, 12.187], [9.991, 9.745, 13.689], [2.152, 0.624, 22.838], [5.112, 7.127, 20.822], [2.861, 5.973, 13.245], [9.434, 7.956, 19.078], [7.032, 8.685, 15.482], [2.526, 2.593, 18.167], [9.744, 10.235, 16.093], [10.284, 8.132, 10.352], [0.018, 2.951, 16.889], [7.728, 4.449, 19.732], [5.154, 5.167, 15.734], [6.831, 10.118, 15.261], [5.06, 9.973, 18.759], [0.132, 8.793, 19.458], [7.444, 9.081, 20.764], [0.576, 8.156, 15.408], [4.35, 4.169, 15.057], [8.55, 8.24, 15.083], [8.384, 5.793, 20.1], [1.454, 2.298, 16.947]]}, "structure_after_r2SCAN": {"cell_angstrom": [10.5, 10.5, 32.0], "elements": "Si O O O O Si O Si O O O O O O O O Si O O O O Si Si O Si Si Si Si O O O O O O O O O Si O O O Si Si O O O Si O Si Si Si Si O O Si O O O O O O O Si Si O O Si Si O Si O O O O O O O Hf O O O O O O Hf Hf Hf Hf Hf Hf Hf O O Hf Hf Hf Hf Hf Hf Hf Hf Hf Hf O O O O O Hf O O O Hf O O Hf O O O O O O O O O O O O O Hf O O Hf O O O O O Hf O O O O O P P P P O O O O O O O O O O O O O O O O O O O P P O P P O O P P O O O P O O P O O O", "tags": "000001100110010111111111100010001000000110111110011101001001010011111110221112121112121112222121111112212212211121221112221222122211222211122112111111111111111111111111111111111111111111", "positions_angstrom": [[9.438, 1.567, 7.24], [3.667, 6.087, 7.4], [10.252, 8.343, 5.62], [7.912, 2.169, 7.393], [0.241, 3.894, 8.521], [0.428, 9.831, 12.384], [5.89, 1.425, 13.368], [0.986, 3.529, 7.148], [6.335, 0.138, 7.155], [7.117, 5.465, 11.275], [7.203, 2.085, 11.251], [3.45, 8.221, 8.923], [4.907, 9.695, 5.263], [1.307, 2.043, 10.708], [9.073, 8.654, 8.119], [3.054, 2.562, 12.587], [0.386, 7.041, 11.546], [7.045, 10.159, 12.277], [0.945, 5.886, 10.435], [4.503, 9.388, 13.117], [1.492, 0.478, 12.878], [6.411, 6.758, 10.582], [7.382, 1.235, 12.652], [2.914, 3.942, 17.744], [10.32, 5.063, 9.571], [6.342, 1.71, 7.51], [2.511, 9.424, 8.333], [1.383, 8.343, 5.823], [10.225, 0.071, 11.089], [2.467, 2.821, 7.27], [5.47, 8.047, 7.203], [5.261, 2.635, 6.694], [8.593, 4.204, 13.166], [9.355, 0.16, 6.459], [1.267, 4.969, 6.474], [10.402, 2.577, 6.384], [9.43, 6.233, 8.86], [3.481, 10.419, 5.675], [10.253, 1.352, 8.634], [1.774, 10.31, 9.439], [5.392, 6.445, 9.351], [2.72, 5.62, 6.153], [5.444, 0.051, 12.569], [9.38, 4.294, 10.66], [5.832, 1.928, 9.018], [5.525, 7.43, 11.754], [1.533, 1.994, 12.312], [7.583, 8.795, 5.874], [6.082, 9.27, 6.339], [5.728, 1.944, 10.584], [4.964, 7.839, 13.185], [9.034, 7.698, 9.383], [2.229, 6.995, 5.389], [0.486, 2.951, 13.076], [9.071, 9.065, 6.53], [2.196, 9.582, 5.104], [3.298, 4.988, 11.982], [1.453, 8.596, 7.429], [3.56, 4.339, 5.486], [7.541, 7.753, 10.016], [3.37, 10.364, 7.315], [1.139, 8.403, 12.204], [4.518, 7.212, 8.212], [3.714, 2.834, 6.173], [8.725, 1.621, 13.399], [6.611, 8.051, 16.771], [9.504, 3.005, 13.719], [8.616, 5.125, 11.832], [4.972, 3.97, 13.467], [0.583, 0.81, 9.904], [4.847, 3.311, 11.012], [3.457, 1.497, 5.244], [-0.225, 9.904, 24.548], [3.279, 2.13, 24.756], [-0.09, 3.733, 21.123], [8.592, 0.793, 22.806], [2.963, 1.295, 17.76], [6.778, 0.657, 26.137], [5.128, 3.515, 22.924], [6.774, 9.903, 24.55], [3.53, 6.11, 20.653], [4.725, 6.008, 23.09], [1.597, 3.455, 22.983], [5.026, 7.064, 26.568], [6.432, 5.252, 22.629], [3.277, 0.656, 26.135], [8.705, 2.383, 21.315], [6.811, 10.205, 22.383], [1.678, 7.35, 21.119], [1.526, 8.495, 25.032], [8.527, 3.248, 25.052], [8.525, 4.622, 26.522], [1.528, 1.807, 26.572], [8.329, 7.486, 21.003], [5.027, 8.494, 25.032], [-0.228, 10.255, 22.429], [1.48, 2.347, 21.216], [5.194, 2.455, 21.127], [6.338, 9.004, 18.554], [3.285, 4.757, 22.514], [3.436, 9.986, 22.395], [6.776, 5.914, 26.147], [3.276, 5.914, 26.146], [5.137, 8.977, 22.976], [8.526, 7.063, 26.568], [5.025, 9.868, 26.499], [8.284, 6.132, 22.547], [1.524, 4.622, 26.521], [5.027, 3.246, 25.053], [6.31, 4.212, 20.806], [-0.24, 10.134, 18.217], [-0.234, 1.19, 20.966], [-0.224, 5.913, 26.145], [6.403, 4.576, 18.238], [3.274, 4.654, 24.567], [-0.223, 0.657, 26.136], [4.863, 0.854, 22.328], [1.072, 8.232, 19.217], [-0.239, 6.728, 21.129], [-0.225, 4.655, 24.566], [5.026, 4.622, 26.521], [6.777, 4.656, 24.566], [1.511, 8.691, 22.599], [-0.223, 2.132, 24.757], [8.529, 9.867, 26.5], [1.525, 7.063, 26.566], [6.93, 1.38, 21.092], [3.276, 7.378, 24.751], [-0.225, 7.377, 24.749], [8.527, 8.493, 25.033], [8.207, 3.338, 19.592], [8.51, 3.609, 22.897], [1.528, 3.246, 25.052], [8.527, 1.806, 26.574], [6.776, 7.377, 24.75], [6.778, 2.132, 24.758], [3.307, 3.29, 21.058], [3.689, 8.415, 20.962], [-0.365, 5.096, 22.487], [5.029, 1.807, 26.575], [1.527, 9.869, 26.501], [1.623, 5.939, 22.509], [8.452, 8.766, 22.755], [3.272, 9.902, 24.548], [9.11, 0.285, 17.353], [9.702, 9.018, 14.994], [3.922, 0.824, 18.915], [4.085, 3.653, 12.289], [6.056, 7.604, 14.361], [9.633, 3.067, 15.319], [9.954, 4.286, 17.523], [9.84, 9.241, 20.63], [1.333, 2.492, 19.153], [1.283, 6.121, 12.909], [4.882, 0.66, 11.136], [7.764, 10.438, 17.873], [3.601, 6.989, 13.48], [3.902, 2.755, 15.43], [9.307, 1.804, 17.403], [2.771, 4.826, 14.448], [5.048, 7.514, 19.076], [3.117, 0.512, 20.192], [4.916, 1.935, 19.174], [5.952, 6.928, 21.24], [9.443, 6.472, 12.165], [9.781, 9.634, 13.564], [1.691, 0.709, 22.492], [4.634, 7.214, 20.509], [2.677, 5.786, 13.266], [8.967, 8.026, 18.775], [6.818, 8.566, 15.355], [2.156, 2.718, 17.903], [9.36, 10.364, 15.872], [10.169, 8.082, 10.418], [-0.359, 3.069, 16.779], [7.24, 4.527, 19.424], [5.009, 5.218, 15.681], [6.542, 9.984, 15.119], [4.7, 10.113, 18.38], [-0.317, 8.822, 19.174], [6.99, 9.158, 20.464], [0.363, 8.317, 15.497], [4.255, 4.125, 15.111], [8.363, 8.198, 15.007], [7.93, 5.839, 19.858], [1.091, 2.457, 16.677]]}, "run_times": ["melt and quench of 2 cells with the learned potential PET-MAD, 64 runs (186 atoms): 3,452 to 8,199 s each on 4 vCPUs (AMD EPYC, Intel Xeon).", "r²SCAN relaxation, 126 runs (186 atoms): 158 to 898 s each on 16 vCPUs (AMD EPYC, Intel Xeon).", "HSE06 single point, 4 runs (186 atoms): 742 to 1,096 s each on 16 vCPUs (AMD EPYC)."]}